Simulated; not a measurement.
{"formula": "CsHgRhCl6", "space_group": "P312", "property": "orbital make-up of the electronic states", "method": {"name": "r²SCAN+rVV10, with Löwdin's projections of the states", "program": "our DFT code", "known_error": "In our tests on 61 crystals, our DFT code and VASP agreed within 0.05 eV on a centre and 1 point on a share nine times in ten, but another choice of orbitals often changes a share by 10 to 60% of itself, and typically moves a centre by 0.1 eV, or by 0.3 for an early metal's d and 0.7 for a metal's p."}, "notes": ["Our DFT code projects the states on free atoms' orbitals, made orthogonal by Löwdin's method, and our own script averages over energy, so counts and shares are approximate.", "A shell's centre is the mean energy of the middle 80% of its filled states, over all its element's atoms, and its marks are the means around their 10% and 90% points. Its count includes its share of the bonds, so a formally empty shell has one too.", "Energies are from the valence-band top, and states are counted down to −12 eV, or −17 for Cs 5p, Hg 5d and Cl 3p. A shell may have gaps between its marks, so its centre is a mean and needn't be a level. Weight in a distant band can pull a mark far out, and the centre too.", "The shares of the highest filled and the lowest empty state are means over any states that are degenerate with them. Those within 0.3 eV can differ, since a flatter band nearby can outweigh that state.", "The rest of the states lies in shells that aren't named, such as most elements' outer s, or in no orbital, as between the atoms. Most metals' empty p shells aren't projected on, so their neighbours' counts and shares take in part of that weight.", "The empty d shell of Cs isn't projected on, so the other atoms' shares take in part of that weight.", "These states are calculated without spin–orbit coupling, which would split Cs 5p and Hg 5d.", "The remaining notes are on the crystal's structure and ground state.", "In our tests on compounds of Rh, Ir, Pd, Pt or Au with oxygen or a halogen, the gap in r²SCAN+rVV10 was typically 30 to 50% narrower than HSE06's, which may itself be too wide."], "structure": {"cell": {"a": 6.564, "c": 7.612}, "sites": [["Cs", "1a", 0, 0, 0], ["Hg", "1d", "1/3", "2/3", 0.5], ["Rh", "1f", "2/3", "1/3", 0.5], ["Cl", "6l", 0.3813, 0.0392, 0.6795]], "relaxed_in": "r²SCAN+rVV10", "starting_structure": "a calculated one from the Alexandria database"}, "values": {"filled_shells": {"Cs 5p": {"electrons_per_atom": 6.0, "centre_eV": -6.94, "lower_mark_eV": -7.0, "upper_mark_eV": -6.5}, "Hg 5d": {"electrons_per_atom": 10.0, "centre_eV": -5.45, "lower_mark_eV": -5.8, "upper_mark_eV": -3.3}, "Rh 4d": {"electrons_per_atom": 7.6, "centre_eV": -1.97, "lower_mark_eV": -4.3, "upper_mark_eV": -0.1}, "Cl 3p": {"electrons_per_atom": 5.5, "centre_eV": -2.34, "lower_mark_eV": -4.6, "upper_mark_eV": -0.6}}, "shares_within_0.3_eV_of_the_valence_band_top_percent": {"Rh 4d": 56, "Cl 3p": 41, "Hg 5d": 1, "the rest": 2}, "shares_within_0.3_eV_of_the_conduction_band_bottom_percent": {"Rh 4d": 50, "Cl 3p": 42, "the rest": 7}, "shares_of_the_highest_filled_state_percent": {"Rh 4d": 56, "Cl 3p": 42, "Hg 5d": 1, "the rest": 1}, "shares_of_the_lowest_empty_state_percent": {"Rh 4d": 51, "Cl 3p": 40, "the rest": 8}}, "ground_state": {"method": "r²SCAN+rVV10", "program": "our DFT code", "energy_above_hull_meV_per_atom": 52, "magnetic_order": "none"}, "notes_on_the_results": {"notes": ["The highest energy at which Cs 5p holds most of the states is −6.87 eV, and the next band begins 1.00 eV above that."]}, "run_times": {"this_property": ["Our DFT code, r²SCAN+rVV10 single point with density of states (9 atoms, 100 k-points, 800-point k-mesh for the density of states): 41 s on 16 vCPUs (Intel Xeon)."]}}